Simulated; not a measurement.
{"formula": "SrMnGa3", "space_group": "I-4m2", "property": "plasma frequency and Fermi velocity", "method": {"name": "r²SCAN", "program": "The DFT code and BoltzTraP2 26.3.1", "known_error": "In our tests on 28 metals, its plasma frequencies missed the measured ones by 13% in the median and were mostly too high, most of all in the magnets Fe and FeSn, at 1.7 and 2.6 times the measured."}, "notes": ["BoltzTraP2 interpolated the bands from 252 irreducible k-points. The sums over the Fermi surface are at 300 K, without spin–orbit coupling. The plasma frequency is Drude's, unscreened. All electrons are taken to have one mean free path λ, which isn't calculated. Correlations that make electrons heavier are left out.", "These are the figures of the magnetic order that is given, and can change much with that order.", "The remaining notes are on the crystal's structure and ground state.", "r²SCAN can give a metal moments that are too large, or that the real one lacks, and can choose the wrong order."], "values": {"plasma_frequency_eV": 3.46, "rms_fermi_velocity_1e5_m_per_s": 6.11, "resistivity_times_mean_free_path_1e-16_ohm_m2": 28.1, "lowest_plasma_frequency_eV": 1.58, "highest_plasma_frequency_eV": 4.09, "resistivity_times_mean_free_path_along_best_axis_1e-16_ohm_m2": 20.8, "resistivity_times_mean_free_path_along_worst_axis_1e-16_ohm_m2": 96.3}, "structure": {"cell": {"a": 4.31, "c": 11.124}, "sites": [["Sr", "2a", 0, 0, 0], ["Mn", "2c", 0, 0.5, 0.25], ["Ga", "2d", 0, 0.5, 0.75], ["Ga", "4e", 0, 0, 0.3839]], "relaxed_in": "r²SCAN", "starting_structure": "a calculated one from the Alexandria database"}, "ground_state": {"method": "r²SCAN", "program": "dft", "energy_above_hull_meV_per_atom": 28, "magnetic_order": "antiferromagnetic"}, "notes_on_the_results": {"notes": ["The plasma frequency is 4.09 eV in the ab plane and 1.58 along c, with a root mean square of 3.46. On their own k-mesh, these sums have 0.25 states per eV and atom at the Fermi level.", "The resistivity times λ is 20.8 × 10⁻¹⁶ Ω m² in the ab plane and 96.3 along c, with a harmonic mean of 28.1."]}, "run_times": {"this_property": ["r²SCAN single point with band energies, 5 runs (10 atoms, 432 k-points, spin-polarised): from 23 s (bands at 105 k-points) to 85 s (bands at 320 k-points) on 16 vCPUs, summing to 5.2 min.", "BoltzTraP2, band interpolation and Boltzmann transport, 3 runs (10 atoms, 12 bands): from 6 s (50 irreducible k-points) to 7 s (105 irreducible k-points) on 4 vCPUs (AMD EPYC), summing to 19 s.", "Together these used 85 vCPU-minutes."]}}